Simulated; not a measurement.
{"material": "amorphous Hf₀.₇Ta₀.₃O₁.₃₁N₀.₅₆ on monolayer MoS₂", "family": "amorphous insulators on monolayer channels", "design": {"channel": "MoS2", "host": "Hf", "guest": "Ta", "share": 0.3, "nitrogen": 0.3}, "what": "one periodic stack of amorphous Hf₀.₇Ta₀.₃O₁.₃₁N₀.₅₆ and monolayer MoS₂, with two interfaces", "formula": "Hf28Mo12Ta12H8N24O54S24", "method": "A stack is periodic, with one perfect trigonal prismatic sheet of 12 formula units between the two faces of a film of the insulator. The film was melted and quenched alone by the learned potential PET-MAD, with every mass set to 25 u, and four hydrogens on each face, which extra anions balance (two H₂O in an oxide). Restraints kept it within 21 Å, the anions apart, and each hydrogen on an anion near its face. That potential, with D3's dispersion, laid the sheet on the film and set the stack's height. Then r²SCAN+rVV10 relaxed its atoms for up to about eight steps at Γ, and r²SCAN at one other k-point lined up the sheet and the film's middle by the potentials at their atoms. The insulator's edges are medians over 6 cells of the glass alone, which PET-MAD quenched and r²SCAN relaxed. They are from PBE0 with 1/ε∞ of exact exchange, in one snapshot of PET-MAD's zero-point and 300 K vibrations. The sheet is cut from the 2H crystal, as r²SCAN+rVV10 relaxes that. Its edges are the free sheet's in HSE06, each moved as spin–orbit coupling moves r²SCAN's. The code is our DFT code, but for the crystal, the spin–orbit shifts and the glass's ε∞, which are VASP's.", "check_against_measurements": {"summary": "This method failed its check, against 20 barriers for holes by photoemission on MoS₂ and WS₂ of one or more layers. A change of insulator was 1.31 eV off (root mean square), where 0.5 was allowed and predicting no change gives 1.28. The values were 1.0 eV off, and the worst, one each of TiO₂ and ZnO, 2.5 eV. Three changes of channel on silica were 0.95 eV off, against 0.57. Six conduction edges by internal photoemission were from 0.4 eV too low to 1.4 eV too high. These figures are from before hydrogen was tethered to the anions in the melt. The channel's gap, which the barrier for electrons subtracts, is unchecked, as are the density, the permittivity and the bonds.", "properties": {}}, "caveats": ["The barriers rest on the dipoles of the film's faces, which the potential and the assumed amount of hydrogen set, and the standard errors leave that out. The potential feels no long-range field, and nothing keeps a film unpolarised. So a stack's barriers are for the film's middle, between faces whose own can differ by 2 eV. An insulator that is grown on a sheet may meet it quite differently, and its screening of the sheet's gap isn't included.", "A stack has a gap if r²SCAN gives it over 0.3 eV at its one k-point. The others are averaged in, and the mean is unsound if they are the majority.", "By our own rule, a cell is partly crystallised if its cations' strongest Bragg peak is over half a perfect crystal's. Glassy ones have 0.15 to 0.4 of it, and some lie between.", "The hybrid's gaps of these glasses can miss those of real films by about 2 eV either way. Silica's is 9.9 eV against a measured 8.9 (Afanas'ev and Stesmans, 2000).", "The quick quench leaves defects in some films, such as molecules of water, or silicon with under four anions."], "against_photoemission": "This very pair wasn't compared. In the check's HfO₂ on multilayer MoS₂, the barrier for holes is 0.19 eV above the median of 2 series of measurements (whose values span 0.2 eV). Nitrogen moves the valence edge, and this design may miss by another amount.", "this_stack": {"electron_barrier_ev": 1.545, "hole_barrier_ev": 0.347, "r2scan_gap_at_one_k_point_ev": 1.993}, "mean_of_all_stacks": {"electron_barrier_ev": 1.289, "hole_barrier_ev": 0.604, "percent_with_a_gap": 100.0}, "partly_crystallised": false, "strongest_bragg_peak_of_the_cations": 0.376, "closest_pair_across_without_hydrogen": {"atoms": "S–O", "angstrom": 3.01}, "hydrogens_on_no_anion": 0, "oxygens_with_two_or_more_hydrogens": 0, "quench_ps": 14.1, "structure_from_learned_potential": {"lattice_angstrom": [[11.0, 0.0, 0.0], [-5.5, 9.526, 0.0], [0.0, 0.0, 26.234]], "sites_fractional": [["Mo", 0.168, 0.6703, 0.0548], ["S", 0.8361, 0.3387, 0.9947], ["S", 0.8351, 0.3375, 0.1131], ["Mo", 0.3353, 0.0042, 0.0554], ["S", 0.0025, 0.6724, 0.9956], ["S", 0.0014, 0.6697, 0.1144], ["Mo", 0.1682, 0.1716, 0.0558], ["S", 0.8363, 0.8377, 0.9958], ["S", 0.834, 0.8381, 0.1144], ["Mo", 0.3342, 0.5037, 0.0544], ["S", 0.003, 0.171, 0.9955], ["S", 0.0012, 0.1722, 0.1142], ["Mo", 0.5013, 0.8374, 0.0545], ["S", 0.1685, 0.5048, 0.9952], ["S", 0.1681, 0.5036, 0.1137], ["Mo", 0.5015, 0.3375, 0.0543], ["S", 0.1667, 0.0034, 0.9987], ["S", 0.1686, 0.0047, 0.115], ["Mo", 0.6685, 0.6713, 0.0547], ["S", 0.3338, 0.3363, 0.9955], ["S", 0.336, 0.3389, 0.1141], ["Mo", 0.8358, 0.0046, 0.0546], ["S", 0.5016, 0.6707, 0.9953], ["S", 0.5007, 0.6699, 0.1135], ["Mo", 0.6684, 0.1712, 0.0536], ["S", 0.3339, 0.8377, 0.9957], ["S", 0.335, 0.8371, 0.1141], ["Mo", 0.8355, 0.5049, 0.0543], ["S", 0.5004, 0.1702, 0.9947], ["S", 0.5032, 0.172, 0.1135], ["Mo", 0.0007, 0.8364, 0.056], ["S", 0.6685, 0.5057, 0.9954], ["S", 0.6685, 0.5043, 0.1138], ["Mo", 0.0026, 0.3379, 0.0542], ["S", 0.6683, 0.003, 0.9951], ["S", 0.6691, 0.0064, 0.1131], ["Ta", 0.0965, 0.2776, 0.4115], ["Ta", 0.2333, 0.5282, 0.4854], ["O", 0.3741, 0.0905, 0.6347], ["O", 0.0578, 0.4015, 0.5286], ["O", 0.8798, 0.1204, 0.7668], ["Hf", 0.843, 0.2448, 0.6299], ["N", 0.5586, 0.5737, 0.401], ["O", 0.5284, 0.8807, 0.4214], ["Hf", 0.5471, 0.7185, 0.4491], ["Hf", 0.2179, 0.5764, 0.3526], ["Ta", 0.8557, 0.9828, 0.458], ["O", 0.2786, 0.3271, 0.5673], ["Hf", 0.6191, 0.0784, 0.3899], ["Ta", 0.0845, 0.2255, 0.5517], ["O", 0.7857, 0.1086, 0.43], ["O", 0.6023, 0.6618, 0.6], ["O", 0.1759, 0.5773, 0.6104], ["N", 0.2353, 0.3863, 0.3576], ["N", 0.8532, 0.8513, 0.6616], ["Hf", 0.511, 0.0253, 0.6613], ["N", 0.6884, 0.7693, 0.3011], ["N", 0.5839, 0.7174, 0.7055], ["Hf", 0.5057, 0.5042, 0.7252], ["Hf", 0.6184, 0.0223, 0.5449], ["O", 0.3393, 0.7991, 0.7984], ["O", 0.7656, 0.1307, 0.882], ["N", 0.5125, 0.8752, 0.6101], ["N", 0.6474, 0.0116, 0.3183], ["O", 0.911, 0.726, 0.8697], ["N", 1.0, 0.1686, 0.4806], ["Hf", 0.8627, 0.2744, 0.4824], ["O", 0.4223, 0.9005, 0.513], ["O", 0.0227, 0.4694, 0.3227], ["O", 0.6895, 0.5877, 0.7762], ["Hf", 0.0231, 0.8895, 0.8273], ["N", 0.8165, 0.3821, 0.8005], ["Ta", 0.1618, 0.4659, 0.6714], ["O", 0.1611, 0.724, 0.3829], ["O", 0.2054, 0.93, 0.7899], ["O", 0.9249, 0.6922, 0.531], ["O", 0.0369, 0.7492, 0.6892], ["O", 0.7766, 0.0364, 0.6577], ["Hf", 0.3225, 0.7579, 0.5708], ["N", 0.3123, 0.43, 0.6773], ["O", 0.5247, 0.931, 0.7266], ["O", 0.7449, 0.8549, 0.4023], ["O", 0.0486, 0.0401, 0.5612], ["O", 0.6794, 0.4101, 0.8811], ["Hf", 0.1132, 0.9158, 0.5252], ["O", 0.9541, 0.88, 0.4622], ["Hf", 0.8475, 0.717, 0.7188], ["N", 0.854, 0.4366, 0.6133], ["N", 0.0175, 0.3978, 0.4209], ["O", 0.701, 0.9104, 0.5036], ["Hf", 0.4233, 0.0008, 0.7803], ["O", 0.8368, 0.166, 0.5531], ["Hf", 0.7679, 0.5663, 0.4816], ["O", 0.5422, 0.443, 0.3154], ["O", 0.4291, 0.0397, 0.4159], ["N", 0.3263, 0.6351, 0.4254], ["O", 0.464, 0.1223, 0.8413], ["Ta", 0.8547, 0.9371, 0.3329], ["Hf", 0.6593, 0.3731, 0.6463], ["O", 0.4713, 0.3112, 0.7008], ["N", 0.3963, 0.6204, 0.5261], ["O", 0.396, 0.258, 0.4109], ["Ta", 0.7899, 0.0267, 0.8304], ["O", 0.9682, 0.6846, 0.78], ["O", 0.6489, 0.6516, 0.5001], ["Hf", 0.4855, 0.7501, 0.769], ["N", 0.7278, 0.2948, 0.3883], ["Ta", 0.8116, 0.2587, 0.7482], ["O", 0.3049, 0.92, 0.705], ["Hf", 0.3249, 0.2612, 0.6453], ["O", 0.5441, 0.8537, 0.2128], ["O", 0.0443, 0.274, 0.6174], ["N", 0.6802, 0.2245, 0.6934], ["N", 0.138, 0.0933, 0.6714], ["O", 0.1769, 0.6669, 0.5044], ["N", 0.9748, 0.3346, 0.7014], ["O", 0.2159, 0.6136, 0.7191], ["O", 0.5152, 0.3756, 0.6013], ["N", 0.1707, 0.824, 0.5839], ["O", 0.9842, 0.089, 0.3841], ["N", 0.8551, 0.6024, 0.4087], ["Hf", 0.4985, 0.5074, 0.5501], ["N", 0.939, 0.0085, 0.8605], ["Hf", 0.6682, 0.2358, 0.856], ["Hf", 0.46, 0.1929, 0.4724], ["O", 0.2441, 0.3638, 0.4632], ["O", 0.6339, 0.1673, 0.492], ["Ta", 0.42, 0.4051, 0.37], ["O", 0.1778, 0.8849, 0.4568], ["N", 0.3746, 0.7043, 0.3073], ["O", 0.9286, 0.907, 0.7605], ["O", 0.6373, 0.8467, 0.8199], ["O", 0.8182, 0.5243, 0.3132], ["N", 0.1971, 0.0114, 0.8848], ["O", 0.7057, 0.5461, 0.6818], ["O", 0.4153, 0.5492, 0.7805], ["Ta", 0.5504, 0.8244, 0.2833], ["Hf", 0.9965, 0.5668, 0.5616], ["Hf", 0.1569, 0.7458, 0.7486], ["O", 0.6301, 0.1576, 0.601], ["O", 0.6525, 0.1055, 0.7937], ["Ta", 0.8933, 0.4549, 0.3747], ["Hf", 0.7945, 0.5515, 0.8297], ["N", 0.9437, 0.8326, 0.339], ["O", 0.9353, 0.0671, 0.278], ["Hf", 0.1732, 0.9327, 0.651], ["Hf", 0.0284, 0.7976, 0.4015], ["Hf", 0.9458, 0.0388, 0.6993], ["O", 0.5706, 0.3963, 0.4999], ["Ta", 0.6632, 0.8135, 0.6447], ["O", 0.3018, 0.0975, 0.5169], ["O", 0.8565, 0.4488, 0.5025], ["Hf", 0.7154, 0.6234, 0.3436], ["Hf", 0.325, 0.83, 0.4411], ["H", 0.7083, 0.0925, 0.2942], ["H", 0.0084, 0.1635, 0.2774], ["H", 0.4691, 0.8333, 0.1893], ["H", 0.7978, 0.4737, 0.2816], ["H", 0.9604, 0.0322, 0.8982], ["H", 0.2037, 0.9422, 0.9089], ["H", 0.295, 0.0667, 0.8681], ["H", 0.1847, 0.078, 0.9081]]}, "structure_after_r2scan": {"lattice_angstrom": [[11.0, 0.0, 0.0], [-5.5, 9.526, 0.0], [0.0, 0.0, 26.234]], "sites_fractional": [["Mo", 0.1238, 0.6465, 0.0514], ["S", 0.7915, 0.3143, 0.9913], ["S", 0.7904, 0.3126, 0.1104], ["Mo", 0.2911, 0.9801, 0.0516], ["S", 0.9572, 0.6468, 0.9919], ["S", 0.9569, 0.6451, 0.1113], ["Mo", 0.1241, 0.1468, 0.052], ["S", 0.7911, 0.8125, 0.9919], ["S", 0.7897, 0.8132, 0.1113], ["Mo", 0.2905, 0.4797, 0.0509], ["S", 0.9582, 0.1465, 0.992], ["S", 0.9568, 0.1468, 0.111], ["Mo", 0.4577, 0.8135, 0.0511], ["S", 0.1239, 0.4805, 0.9915], ["S", 0.1241, 0.4796, 0.1106], ["Mo", 0.4577, 0.3137, 0.0511], ["S", 0.1214, 0.978, 0.9937], ["S", 0.1242, 0.9797, 0.1115], ["Mo", 0.6239, 0.6466, 0.0515], ["S", 0.2901, 0.3124, 0.9916], ["S", 0.2916, 0.3142, 0.1109], ["Mo", 0.7909, 0.9798, 0.0512], ["S", 0.4578, 0.6467, 0.9915], ["S", 0.4562, 0.6458, 0.1105], ["Mo", 0.6245, 0.1467, 0.0504], ["S", 0.2904, 0.8136, 0.9917], ["S", 0.2914, 0.8133, 0.1109], ["Mo", 0.7905, 0.4799, 0.0512], ["S", 0.4571, 0.1467, 0.9913], ["S", 0.4588, 0.1473, 0.1105], ["Mo", 0.956, 0.8117, 0.0522], ["S", 0.6242, 0.481, 0.9919], ["S", 0.624, 0.4797, 0.1108], ["Mo", 0.9574, 0.3133, 0.051], ["S", 0.6241, 0.9788, 0.9913], ["S", 0.625, 0.9818, 0.1099], ["Ta", 0.1039, 0.2837, 0.4101], ["Ta", 0.2463, 0.5325, 0.4849], ["O", 0.3858, 0.0971, 0.6356], ["O", 0.0718, 0.4087, 0.5283], ["O", 0.8843, 0.1196, 0.7666], ["Hf", 0.8555, 0.2522, 0.6317], ["N", 0.5752, 0.5845, 0.4071], ["O", 0.546, 0.8903, 0.4204], ["Hf", 0.5622, 0.73, 0.4529], ["Hf", 0.2262, 0.5824, 0.3533], ["Ta", 0.8768, 0.9931, 0.4591], ["O", 0.2826, 0.3308, 0.5659], ["Hf", 0.6344, 0.0865, 0.3903], ["Ta", 0.0872, 0.2264, 0.5545], ["O", 0.8067, 0.1184, 0.4287], ["O", 0.6117, 0.6659, 0.6022], ["O", 0.1909, 0.584, 0.6115], ["N", 0.2397, 0.3919, 0.3563], ["N", 0.8618, 0.8509, 0.6637], ["Hf", 0.5219, 0.0294, 0.6622], ["N", 0.6958, 0.7737, 0.3058], ["N", 0.5881, 0.717, 0.7067], ["Hf", 0.5198, 0.5079, 0.7281], ["Hf", 0.6347, 0.0282, 0.5466], ["O", 0.3538, 0.8101, 0.8006], ["O", 0.7641, 0.1274, 0.8836], ["N", 0.5247, 0.8808, 0.6109], ["N", 0.6514, 0.0191, 0.3177], ["O", 0.9315, 0.738, 0.8709], ["N", 0.0196, 0.1842, 0.4811], ["Hf", 0.8752, 0.2838, 0.482], ["O", 0.4408, 0.9017, 0.5128], ["O", 0.03, 0.4823, 0.324], ["O", 0.7043, 0.5913, 0.7782], ["Hf", 0.0365, 0.9018, 0.8283], ["N", 0.824, 0.3854, 0.8016], ["Ta", 0.1752, 0.4736, 0.6728], ["O", 0.1757, 0.7349, 0.3831], ["O", 0.2165, 0.9348, 0.792], ["O", 0.9406, 0.6996, 0.5326], ["O", 0.0536, 0.7558, 0.6907], ["O", 0.7898, 0.0413, 0.6583], ["Hf", 0.3356, 0.7629, 0.5711], ["N", 0.3235, 0.4352, 0.6791], ["O", 0.5366, 0.9357, 0.7269], ["O", 0.7638, 0.8627, 0.4042], ["O", 0.0547, 0.0411, 0.5602], ["O", 0.7016, 0.4188, 0.8847], ["Hf", 0.1278, 0.9212, 0.5255], ["O", 0.9689, 0.8852, 0.4637], ["Hf", 0.8626, 0.7178, 0.7202], ["N", 0.8656, 0.4424, 0.6142], ["N", 0.034, 0.4123, 0.4218], ["O", 0.7182, 0.9212, 0.5035], ["Hf", 0.4359, 0.0094, 0.7801], ["O", 0.8548, 0.173, 0.5548], ["Hf", 0.7828, 0.5766, 0.4832], ["O", 0.5405, 0.4511, 0.3228], ["O", 0.4463, 0.0486, 0.4179], ["N", 0.342, 0.6452, 0.4255], ["O", 0.4763, 0.1447, 0.8374], ["Ta", 0.8666, 0.9409, 0.3352], ["Hf", 0.6685, 0.376, 0.6468], ["O", 0.4798, 0.3146, 0.7022], ["N", 0.4101, 0.6228, 0.5255], ["O", 0.4091, 0.2626, 0.4124], ["Ta", 0.7921, 0.0286, 0.8306], ["O", 0.9812, 0.6833, 0.7812], ["O", 0.6665, 0.6623, 0.5039], ["Hf", 0.4885, 0.7495, 0.7691], ["N", 0.742, 0.3055, 0.3982], ["Ta", 0.8225, 0.2629, 0.749], ["O", 0.3188, 0.9301, 0.7071], ["Hf", 0.3348, 0.2677, 0.6468], ["O", 0.5555, 0.8409, 0.2127], ["O", 0.0592, 0.29, 0.6201], ["N", 0.6912, 0.2294, 0.6942], ["N", 0.1469, 0.0961, 0.6709], ["O", 0.1917, 0.6718, 0.5044], ["N", 0.987, 0.3459, 0.7041], ["O", 0.2391, 0.6252, 0.7213], ["O", 0.5225, 0.3792, 0.6025], ["N", 0.1856, 0.8288, 0.5844], ["O", 0.0017, 0.0881, 0.3873], ["N", 0.8701, 0.6155, 0.41], ["Hf", 0.5121, 0.5134, 0.5511], ["N", 0.9489, 0.0194, 0.8596], ["Hf", 0.6783, 0.2428, 0.856], ["Hf", 0.477, 0.2009, 0.4739], ["O", 0.2669, 0.3766, 0.455], ["O", 0.6483, 0.1709, 0.4941], ["Ta", 0.4239, 0.4161, 0.3784], ["O", 0.1925, 0.8913, 0.4574], ["N", 0.3832, 0.7099, 0.3081], ["O", 0.9406, 0.9089, 0.7615], ["O", 0.6447, 0.847, 0.8196], ["O", 0.8144, 0.5181, 0.3165], ["N", 0.2166, 0.0473, 0.8815], ["O", 0.7173, 0.5488, 0.6832], ["O", 0.4285, 0.5519, 0.7829], ["Ta", 0.5596, 0.8285, 0.2849], ["Hf", 0.0103, 0.5727, 0.5629], ["Hf", 0.1705, 0.7514, 0.7507], ["O", 0.6437, 0.1628, 0.6023], ["O", 0.6619, 0.1076, 0.795], ["Ta", 0.9038, 0.4651, 0.378], ["Hf", 0.8115, 0.5599, 0.832], ["N", 0.9589, 0.8398, 0.3375], ["O", 0.9301, 0.0857, 0.284], ["Hf", 0.1875, 0.9383, 0.6517], ["Hf", 0.0437, 0.8085, 0.4012], ["Hf", 0.9554, 0.0395, 0.7003], ["O", 0.5858, 0.404, 0.5015], ["Ta", 0.6732, 0.8167, 0.647], ["O", 0.3188, 0.103, 0.5182], ["O", 0.8704, 0.4571, 0.5035], ["Hf", 0.7196, 0.6262, 0.3474], ["Hf", 0.3407, 0.8389, 0.441], ["H", 0.7217, 0.0896, 0.2921], ["H", 0.0252, 0.1433, 0.2727], ["H", 0.4683, 0.7946, 0.194], ["H", 0.8382, 0.5058, 0.2823], ["H", 0.9788, 0.0605, 0.895], ["H", 0.2329, 0.9851, 0.9059], ["H", 0.3108, 0.1027, 0.8623], ["H", 0.2029, 0.1152, 0.9035]]}, "definitions": "The barrier for holes is the channel's valence edge less the insulator's, and that for electrons is the insulator's conduction edge less the channel's. By our own rule, the glass's valence edge passes over one filled level for every 20 anions, which in oxides usually puts it 0.2 to 0.7 eV under the highest, and with nitrogen can put it further. Its conduction edge passes over up to as many empty levels that are spread over fewer than ten atoms.", "run_times": ["r²SCAN and HSE06 on the channel in our DFT code, 2 runs (3 to 12 atoms): 8 to 30 s each on 16 vCPUs (AMD EPYC, Intel Xeon).", "melt, quench and vibrations of the glass with PET-MAD, 6 runs (106 atoms): 1,118 to 2,559 s each on 4 vCPUs (AMD EPYC, Intel Xeon).", "r²SCAN relaxation of the glass in our DFT code, 6 runs (106 atoms): 169 to 480 s each on 16 vCPUs (AMD EPYC).", "levels of the glass in our DFT code, once with HSE06 and twice with dielectric-dependent PBE0, 6 runs (106 atoms): 411 to 628 s each on 16 vCPUs (AMD EPYC).", "melt and quench of the film with PET-MAD, 16 runs (126 atoms): 1,849 to 2,715 s each on 4 vCPUs (AMD EPYC).", "relaxation of the sheet on the film with PET-MAD and D3, 16 runs (162 atoms): 341 to 681 s each on 4 vCPUs (AMD EPYC, Intel Xeon).", "r²SCAN+rVV10 relaxation of the stack in our DFT code, 16 runs (162 atoms): 91 to 191 s each on 16 vCPUs (AMD EPYC)."]}